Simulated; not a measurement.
{"subject": "Diffusion of one Au adatom on monolayer MoS₂", "series": ["Adatoms on monolayer MoS₂, in which the adatom changes", "Au adatoms on free-standing monolayers, in which the monolayer changes"], "substrate": "The cell has Mo₁₆S₃₂ and one adatom, in 12.69 × 12.69 Å at 60°, and is 18.6 Å high. The sheet is free-standing, with no atom held, and its unstrained r²SCAN+rVV10 lattice constant is 3.172 Å. The clean slab was relaxed in each semilocal method, also from one random shake, which found nothing lower by over 0.02 eV.", "method": {"r²SCAN+rVV10": "Plane-wave PAW in the DFT code, with a cutoff of 450 eV (the middle of a smooth one), 2 × 2 k-points centred on Γ, Gaussian smearing of 0.01 eV extrapolated to zero, and a dipole correction. Spin is collinear, with a free moment. Each site and saddle is converged to 0.03 eV/Å on DFT's own forces, and each saddle's DFT curvature along its path is negative or nearly zero, unless a doubt says otherwise. Forces had an SCF tolerance of 1e-6 eV an atom, which is looser than the default. Each energy had the default, and the program's search for lower electronic states.", "rev-vdW-DF2": "Converged in the same way at its own lattice constant (-0.1%), with a cutoff of 420 eV. Its points began at r²SCAN+rVV10's, and it had no search of its own for other sites or paths.", "PBEsol": "Converged in the same way at its own lattice constant (-1.0%), with a cutoff of 420 eV. r²SCAN+rVV10's points didn't give its barriers, so it had a search of its own, from those paths.", "HSE06+D3(BJ)": "Single points on r²SCAN+rVV10's structures, at 420 eV, with the search for lower electronic states. D3 has its published weights, under which its coefficients can jump along a path, so the barriers are HSE06's without it. Only each route's highest saddle was repeated.", "search": "The learned potential PET-MAD-S v1.6.0, corrected to this case's 12 r²SCAN+rVV10 points, proposed the structures. From 6 unlike places it found 1 site and traced 1 path between sites. Exchange with the surface's atoms isn't covered. Every energy here is DFT's, but which sites a saddle joins, and the stability of each point in other directions, rest on that corrected potential.", "left_out": "The energies have no zero-point or thermal part, and no spin–orbit coupling. The cell is neutral, and the surface has no defects but those named."}, "known_errors": ["Against 87 measured barriers on flat faces, mostly of metals, r²SCAN+rVV10's median error is 26% (0.08 eV), more often too high than too low, which misses our mark of 20%. Between cases that share an adatom or a substrate and differ by over 0.1 eV, it has the right order in 169 of 186 pairs, with a mean error of 47% of the mean difference. The measurements have errors too, and those of different laboratories sometimes differ severalfold. Only 9 of them aren't on metals (Ge(001), Si(001), TiO2(110), graphene), and there the median error is 31% (0.09 eV), or 26% in PBEsol.", "Against 26 measured adsorption energies of metal atoms, nearly all on metals, r²SCAN+rVV10's median error is 26% (0.53 eV; always guessing the measured median gives 15%), and it binds too strongly in 21. That misses our mark of 10%.", "A harder search from other starts, begun on another potential, was made for 10 random cases of this sort. It changed 1 of 8 barriers by over 0.03 eV (+0.03 eV), and 1 more had a value in only one of the searches. Rearranged structures are only met by chance, and it met one over 0.1 eV below the usual search's lowest in none of those cases. In one its lowest site was 0.4 eV (15%) higher.", "In 5 random cases on sheets, a wider cell changed barriers by a mean of 0.01 eV (2% of their mean size) and at most 0.02 eV, and adsorption energies by a mean of 0.03 eV (1% of their mean size) and at most 0.08 eV. In 1 case the larger cell gave no barrier."], "meanings": "An adsorption energy is from the clean slab and the free atom, and is negative where the atom binds. A barrier for hopping is the highest saddle on the lowest route that was found from the adatom's lowest site to a copy of it, less that site's energy. A structure counts as rearranged, and not as a site, if an atom of the slab has left its place, or if the adatom lies over 2 Å below where it would touch the slab from above (by covalent radii).", "energies_eV": {"barrier for hopping, in the easiest direction": {"r²SCAN+rVV10": 0.078, "rev-vdW-DF2": 0.047, "PBEsol": 0.025, "HSE06": 0.07}, "adsorption energy": {"r²SCAN+rVV10": -1.042, "rev-vdW-DF2": -0.905, "PBEsol": -1.015, "HSE06+D3(BJ)": -0.94}}, "agreement_between_methods": ["The barrier for hopping spans 0.053 eV among these 4 methods, or 96% of their mean size.", "The adsorption energy spans 0.137 eV among these 4 methods, or 14% of their mean size.", "They agree on the sign of each energy that more than one of them gives."], "rates_per_second": {"about": "At 25, 100, 250 and 400 °C, for crossing one copy of that saddle from the site that its barrier counts from, by transition-state theory with no tunnelling or recrossing. The prefactors haven't been checked against measurements, and an error of 0.1 eV in a barrier changes a rate 49-fold at 25 °C and 5.6-fold at 400 °C.", "hopping, in the easiest direction": {"prefactor": "6.2e12, 7.8e12, 1.1e13, 1.4e13 (assumed to be kT/h, so these rates may be tenfold off or more)", "note": "The barrier is under 3 kT from 25 °C in rev-vdW-DF2, PBEsol and HSE06, and from 100 °C in r²SCAN+rVV10. The motion is then no longer by separate hops, and the rate is only a scale.", "r²SCAN+rVV10": "3.0e11, 6.9e11, 1.9e12, 3.7e12", "rev-vdW-DF2": "1.0e12, 1.8e12, 3.8e12, 6.2e12", "PBEsol": "2.3e12, 3.6e12, 6.3e12, 9.1e12", "HSE06": "4.1e11, 8.8e11, 2.3e12, 4.2e12", "fastest_over_slowest": "7.9, 5.2, 3.2, 2.5"}}, "routes_in_r²SCAN+rVV10": {"barrier for hopping, in the easiest direction": "Routes of this height span the whole plane. On the corrected potential one of them has 1 move, of 3.2 Å, and advances by (-3.2, 0.0) Å."}, "sites_and_saddles_in_r²SCAN+rVV10": {"lowest site": {"place": "the site above S", "nearest_neighbours_A": "1 S at 2.30", "height_over_the_clean_slab's_outermost_atom_A": 2.27, "most_displaced_atom_of_the_slab": "S, by 0.03 Å", "adatom's_Bader_charge_e": -0.06, "adatom's_Hirshfeld_moment_muB": 0.64, "cell's_moment_muB": 1.0, "highest_filled_and_lowest_empty_level_at_the_sampled_k_points_from_the_vacuum_eV": {"r²SCAN+rVV10": [-5.29, -4.56], "HSE06+D3(BJ)": [-5.2, -4.23]}, "atoms_around_the_adatom_A": "Au 0.00 0.00 0.00; S -0.02 0.00 -2.30; S 3.15 0.00 -2.27; S 1.56 -2.74 -2.27; S 1.56 2.75 -2.27; S -1.61 -2.74 -2.27; S -1.61 2.75 -2.27; S -3.20 0.00 -2.27"}, "saddle of the hop": {"energy_over_the_lowest_site_eV": 0.078, "place": "0.4 Å from a hexagon's centre", "nearest_neighbours_A": "2 S at 2.60, 1 S at 3.02", "height_over_the_clean_slab's_outermost_atom_A": 2.02, "most_displaced_atom_of_the_slab": "S, by 0.01 Å", "adatom's_Bader_charge_e": 0.03, "adatom's_Hirshfeld_moment_muB": 0.55, "cell's_moment_muB": 1.0, "highest_filled_and_lowest_empty_level_at_the_sampled_k_points_from_the_vacuum_eV": {"r²SCAN+rVV10": [-5.31, -4.77], "HSE06+D3(BJ)": [-5.25, -4.42]}, "adatom's_rough_share_of_the_motion_along_the_path": 0.97, "atoms_around_the_adatom_A": "Au 0.00 0.00 0.00; S 1.58 -0.49 -2.01; S -1.58 -0.49 -2.01; S 0.00 2.25 -2.02; S 0.00 -3.25 -2.02; Mo 0.00 -1.41 -3.58; Mo 1.58 1.33 -3.57; Mo -1.59 1.33 -3.57"}}, "in_the_other_searches": {"PBEsol": {"lowest site": {"place": "a hexagon's centre", "nearest_neighbours_A": "1 S at 2.58, 1 S at 2.66, 1 S at 2.70", "size_of_the_adatom's_moment_muB": 0.47}, "saddle of the easiest hop": {"place": "0.4 Å from the site above S", "nearest_neighbours_A": "1 S at 2.30", "size_of_the_adatom's_moment_muB": 0.58}}}, "clean_surface": {"band_edges_on_a_Γ_centred_3x3_mesh_from_the_vacuum_eV": {"r²SCAN+rVV10": [-6.16, -4.39], "HSE06+D3(BJ)": [-6.38, -4.23]}, "the_same_at_the_k_points_of_the_adatom's_runs,_which_can_miss_the_edges": {"r²SCAN+rVV10": [-6.16, -4.21], "HSE06+D3(BJ)": [-6.42, -4.01]}}, "free_atom": {"moment_muB": {"r²SCAN+rVV10": 1.0, "rev-vdW-DF2": 1.0, "PBEsol": 1.0, "HSE06+D3(BJ)": 1.0}}, "run_times": ["r²SCAN+rVV10 scan of a sheet's lattice constant in the DFT code (3 atoms): 13 s on 8 vCPUs (AMD EPYC).", "r²SCAN+rVV10 relaxation of a clean slab (48 atoms): 111 s on 16 vCPUs (AMD EPYC).", "search for sites and paths on the learned potential PET-MAD-S v1.6.0 (49 atoms): 57 s on 8 vCPUs (AMD EPYC).", "r²SCAN+rVV10 single points that steer the search in the DFT code, 3 runs (49 atoms): 43 to 62 s each on 16 vCPUs (AMD EPYC, AMD EPYC 9R45, Intel Xeon).", "search for sites and paths on the learned potential PET-MAD-S v1.6.0, corrected to the DFT points so far, 7 runs (49 atoms): 63 to 197 s each on 8 vCPUs (AMD EPYC, Intel Xeon).", "r²SCAN+rVV10 points that settle a minimum, and its search for lower states, in the DFT code (49 atoms): 152 s on 16 vCPUs (Intel Xeon).", "r²SCAN+rVV10 points that settle a saddle, and its search for lower states, in the DFT code (49 atoms): 248 s on 16 vCPUs (Intel Xeon).", "r²SCAN+rVV10 single point of a clean slab, with the search for lower states, in the DFT code (48 atoms): 105 s on 16 vCPUs (AMD EPYC).", "r²SCAN+rVV10 states of a free atom in the DFT code (1 atoms): 21 s on 8 vCPUs (AMD EPYC).", "r²SCAN+rVV10 single point of a clean slab, for its band edges, in the DFT code (48 atoms): 6 s on one H200.", "r²SCAN+rVV10 single points for the adatom's vibrations in the DFT code, 2 runs (49 atoms): 201 to 370 s each on 16 vCPUs (AMD EPYC, Intel Xeon).", "rev-vdW-DF2 scan of a sheet's lattice constant in the DFT code (3 atoms): 16 s on 8 vCPUs (AMD EPYC).", "rev-vdW-DF2 relaxation of a clean slab, 2 runs (48 atoms): 12 to 43 s each on 16 vCPUs (AMD EPYC).", "rev-vdW-DF2 single point of a clean slab, with the search for lower states, in the DFT code (48 atoms): 37 s on 16 vCPUs (AMD EPYC).", "rev-vdW-DF2 states of a free atom in the DFT code (1 atoms): 17 s on 8 vCPUs (AMD EPYC).", "rev-vdW-DF2 points that settle a minimum, and its search for lower states, in the DFT code (49 atoms): 67 s on 16 vCPUs (AMD EPYC).", "rev-vdW-DF2 points that settle a saddle, and its search for lower states, in the DFT code (49 atoms): 139 s on 16 vCPUs (Intel Xeon 6975P-C).", "PBEsol scan of a sheet's lattice constant in the DFT code (3 atoms): 12 s on 8 vCPUs (AMD EPYC).", "PBEsol relaxation of a clean slab, 2 runs (48 atoms): 7 to 41 s each on 16 vCPUs (AMD EPYC).", "PBEsol single point of a clean slab, with the search for lower states, in the DFT code (48 atoms): 29 s on 16 vCPUs (AMD EPYC).", "PBEsol states of a free atom in the DFT code (1 atoms): 10 s on 8 vCPUs (AMD EPYC).", "PBEsol points that settle a minimum, and its search for lower states, in the DFT code, 3 runs (49 atoms): 83 to 174 s each on 16 vCPUs (Intel Xeon).", "PBEsol points that settle a saddle, and its search for lower states, in the DFT code, 4 runs (49 atoms): 110 to 234 s each on 16 vCPUs (AMD EPYC 9755, Intel Xeon).", "PBEsol single points that steer the search in the DFT code, 2 runs (49 atoms): 11 to 23 s each on 16 vCPUs (AMD EPYC).", "HSE06+D3(BJ) single point of a clean slab, with the search for lower states, in the DFT code (48 atoms): 26 s on one H100.", "HSE06+D3(BJ) states of a free atom in the DFT code (1 atoms): 19 s on 8 vCPUs (AMD EPYC).", "HSE06+D3(BJ) single point of a clean slab, for its band edges, in the DFT code (48 atoms): 9 s on one H100.", "HSE06+D3(BJ) single points, with the search for lower states, in the DFT code (49 atoms): 868 s on 32 vCPUs (Intel Xeon)."]}